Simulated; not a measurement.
{"formula": "ZnMn3Cr8S16", "space_group": "R3m", "property": "lattice thermal conductivity", "of": {"temperature_K": 300}, "method": {"name": "the phonons' Boltzmann equation with three-phonon, four-phonon and isotope scattering but none by spins, and wave-like tunnelling between branches, on forces from r²SCAN", "program": "The DFT code, phono3py 4.13 and FourPhonon 1.3, with our own scripts for the force constants", "known_error": "In our test of r²SCAN near 300 K on 44 crystals that are bonded in three dimensions, it lay typically 13% above single crystals' measured values and 50% above polycrystals', and one in ten was off by a factor of 2. None of those was a metal or a magnet, or held hydrogen."}, "notes": ["The conductivity is a mean over directions, for the perfect lattice as it is at 0 K, whether or not that survives to this temperature.", "The force constants were fitted to the forces in 50 randomly displaced supercells, with Born charges found by perturbation theory with PBEsol+U, on the crystal as relaxed in that, with a U of 2.8 eV on Cr and 3.9 eV on Mn.", "The forces are those of the ferrimagnetic state that was calculated, at 0 K. Heat that the spins carry is left out, and so is their scattering of phonons. That scattering would lower the lattice's part, above all where the spins are disordered. In our test at 300 K, MnF₂, MnO and MnTe, and NiO and Fe₂O₃ with a U, came out at 0.7 to 1.4 times their measured conductivities, but Cr₂O₃ at 3.4 times.", "The strongest bonds set the cubic forces' share, which says little of a loosely held atom.", "The carriers' medians are weighted by the heat that each mode carries, and that of the free path needn't be the product of the other two. These medians follow whichever modes still carry the heat, so more scattering can raise them.", "Branches are counted from the lowest at each wavevector.", "The phonons' mesh has 225 wavevectors, and a listed mode's share of the heat is that of all its equivalent wavevectors together. The modes nearest Γ also stand for the longer waves that the mesh misses, so their shares, and those of the lowest frequencies, depend on the mesh.", "Tunnelling between branches is in the conductivity, and is left out of the shares of the heat and of the medians.", "The crystal is taken as perfectly ordered, and any mixing of its elements on one kind of site, as in a solid solution, would usually lower the conductivity, and greatly if their masses differ widely.", "But for a few atoms, the crystal's cell is nearly 2 copies of a smaller one.", "The smaller cell's bands and phonon branches are folded into this one's zone, so a gap may be direct, or a state or mode lie at Γ, only by that folding.", "An element's sites are numbered in the order in which the structure lists them.", "The heat capacity and the diffusivity too are the vibrations' alone.", "Wavevectors q are in the reciprocal axes of the conventional cell.", "The remaining notes are on the crystal's structure and ground state.", "r²SCAN can choose the wrong magnetic order, or give one to a crystal that really has none."], "caution": "The crystal's structure or ground state is in some doubt; see the notes after the results.", "values": {"conductivity_W_per_m_K": 15, "conductivity_by_axis_W_per_m_K": {"a": 15, "b": 15, "c": 16}, "isotopically_pure_conductivity_W_per_m_K": 16, "conductivity_in_100_nm_grains_W_per_m_K": 6.7, "conductivity_by_axis_within_one_100_nm_grain_W_per_m_K": {"a": 6.7, "b": 6.7, "c": 6.9}, "frequency_below_which_heat_is_carried_in_100_nm_grains_cm-1": {"50%": 78, "90%": 189}, "percent_of_heat_by_the_lowest_three_branches_in_100_nm_grains": 51, "lattice_thermal_diffusivity_mm2_per_s": 7.7, "isochoric_heat_capacity_MJ_per_m3_K": 2.0, "heat_carriers": {"median_free_path_nm": 150, "median_speed_km_per_s": 3.1, "median_lifetime_ps": 37, "percent_of_heat_capacity_that_carries_half_the_heat": 0.73}, "frequency_below_which_heat_is_carried_cm-1": {"50%": 66, "90%": 133}, "percent_of_heat_by_frequency_cm-1": {"0 to 40": 27, "40 to 60": 15, "60 to 80": 32, "80 to 100": 11, "100 to 120": 4, "120 to 140": 2, "140 to 160": 2, "160 to 180": 3, "over 180": 5}, "percent_of_heat_by_branch": {"1": 20, "2": 28, "3": 21, "4": 9, "5": 7, "6": 1, "7 to 84": 13}, "modes_that_carry_the_most_heat": [{"branch": 3, "at": "q = (1/5, 0, 0)", "equivalent_wavevectors": 6, "frequency_cm-1": 66, "speed_km_per_s": 5.9, "lifetime_ps": 39, "percent_of_heat": 4.3}, {"branch": 3, "at": "q = (0, 1/5, 1/3)", "equivalent_wavevectors": 6, "frequency_cm-1": 71, "speed_km_per_s": 6.0, "lifetime_ps": 40, "percent_of_heat": 4.2}, {"branch": 3, "at": "q = (0, 0, 1/3)", "equivalent_wavevectors": 2, "frequency_cm-1": 20, "speed_km_per_s": 6.3, "lifetime_ps": 410, "percent_of_heat": 3.7}, {"branch": 2, "at": "q = (1/5, 0, 1/3)", "equivalent_wavevectors": 6, "frequency_cm-1": 38, "speed_km_per_s": 3.2, "lifetime_ps": 110, "percent_of_heat": 3.5}, {"branch": 2, "at": "q = (1/5, 0, 0)", "equivalent_wavevectors": 6, "frequency_cm-1": 35, "speed_km_per_s": 3.1, "lifetime_ps": 100, "percent_of_heat": 3.2}, {"branch": 3, "at": "q = (1/5, 0, 1/3)", "equivalent_wavevectors": 6, "frequency_cm-1": 66, "speed_km_per_s": 5.7, "lifetime_ps": 31, "percent_of_heat": 3.0}, {"branch": 1, "at": "q = (1/5, 0, 1/3)", "equivalent_wavevectors": 6, "frequency_cm-1": 37, "speed_km_per_s": 3.4, "lifetime_ps": 76, "percent_of_heat": 2.6}, {"branch": 1, "at": "q = (1/5, 0, 2/3)", "equivalent_wavevectors": 6, "frequency_cm-1": 43, "speed_km_per_s": 3.2, "lifetime_ps": 100, "percent_of_heat": 2.5}], "heat_capacity_weighted_anharmonic_linewidth_percent_of_frequency": 0.6, "cubic_forces_at_classical_thermal_displacements_percent_of_harmonic": 17, "four_phonon_percent_of_heat_carrying_phonons_scattering": 4, "tunnelling_percent_of_conductivity": 3}, "structure": {"cell": {"a": 7.123, "c": 34.903}, "sites": [["Zn", "3a", 0, 0, 0], ["Mn", "3a", 0, 0, 0.125], ["Mn", "3a", 0, 0, 0.4997], ["Mn", "3a", 0, 0, 0.6249], ["Cr", "3a", 0, 0, 0.3123], ["Cr", "3a", 0, 0, 0.8121], ["Cr", "9b", 0.167, 0.833, 0.8963], ["Cr", "9b", 0.1675, 0.8325, 0.3953], ["S", "3a", 0, 0, 0.1932], ["S", "3a", 0, 0, 0.4315], ["S", "3a", 0, 0, 0.6927], ["S", "3a", 0, 0, 0.9328], ["S", "9b", 0.1518, 0.8482, 0.2692], ["S", "9b", 0.1519, 0.8481, 0.7687], ["S", "9b", 0.1798, 0.8202, 0.0222], ["S", "9b", 0.1816, 0.8184, 0.5228]], "relaxed_in": "r²SCAN", "starting_structure": "a guess, made by putting other elements into another crystal's structure, and relaxing or resizing it with learned potentials"}, "ground_state": {"method": "r²SCAN", "program": "dft", "energy_above_hull_meV_per_atom": 1, "magnetic_order": "ferrimagnetic", "kind_of_order_is_decided_in_this_method": false}, "notes_on_the_results": {"notes": ["The conductivity would be 4% higher without four-phonon scattering, and unchanged in the relaxation-time approximation.", "Our own correction for the longest sound waves, which phono3py's mesh samples poorly, gives 6% of the conductivity.", "The grains' walls are taken to scatter every phonon. The conductivity in grains includes 0.34 W/(m K) of tunnelling, which was calculated again with the walls' scattering added to the modes' widths. The values by axis within one grain include tunnelling.", "By the fitted force constants, the lowest optical mode at Γ is 71 cm⁻¹, moving the atoms mostly perpendicular to c, with 45% of its kinetic energy on S, 39% on Cr (19% on Cr3 and 19% on Cr4) and 12% on Mn; and the lowest mode of the waves that double the cell, at q = (0, 0, 3/2), is 41 cm⁻¹, moving the atoms mostly perpendicular to c, with 44% of its kinetic energy on S (11% on S5 and 11% on S7), 35% on Cr (15% on Cr3 and 13% on Cr4) and 11% on Mn. A mode can be low because its atoms are heavy, so these shares needn't show which atom is held most loosely.", "A separate calculation of its harmonic spectrum, by frozen waves, found no imaginary mode at its own wavevectors.", "The remaining notes are on the crystal's structure and ground state.", "The magnetic order is undecided, since the lowest states are too close to rank with confidence.", "The gap depends on the order: in r²SCAN and on the same k-points, another state, with opposed spins and no net moment, has a gap that is 0.24 eV wider.", "Without a U, the gap in r²SCAN of a compound with moments on an open d shell can be several times too narrow."]}, "run_times": {"this_property": ["Drawing of randomly displaced supercells: 2 s on 4 vCPUs (Intel Xeon).", "r²SCAN single point, 54 runs (spin-polarised): from 23 s (84 atoms, 6 k-points) to 3.1 min (140 atoms, 2×2×2 k-mesh) on 16 vCPUs, summing to 67 min.", "PBEsol+U single point (28 atoms, 25 k-points, spin-polarised): 33 s on 4 vCPUs (Intel Xeon).", "PBEsol+U single point (28 atoms, 108 k-points, spin-polarised): 40 s on 16 vCPUs (Intel Xeon).", "PBEsol+U relaxation (28 atoms, 25 k-points, spin-polarised, 5 steps): 27 s on 16 vCPUs (Intel Xeon).", "PBEsol+U single point with band energies, 2 runs (28 atoms, 108 k-points, spin-polarised): 17 s (bands at 8 k-points) and 23 s (bands at 27 k-points) on 16 vCPUs (AMD EPYC).", "PBEsol+U DFPT permittivity and Born charges with their ground state (28 atoms, 49 k-points, further k-points of its own for the field's response, spin-polarised): 1.7 min on 16 vCPUs (AMD EPYC).", "phono3py and FourPhonon, phonon Boltzmann transport with three-phonon scattering and randomly sampled four-phonon processes, after a fit of force constants to given forces (28 atoms, 225 three-phonon q-points): 7.1 min on 16 vCPUs (Intel Xeon).", "Together these used 21 vCPU-hours."]}}